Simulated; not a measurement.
{"formula": "AgMg2InSe4", "space_group": "Cm", "property": "point defect", "of": {"defect": "Ag on Mg's site", "site": ["Mg", "2a", 0.2277, 0, 0.5757]}, "method": {"name": "HSE06 supercell at one k-point, with the atoms held where r²SCAN+rVV10 left them after a search in PBEsol, and corrected for its size", "program": "VASP 6.6.1, with our DFT code for the band gap and the permittivities, and pydefect 0.10.1 for the correction", "known_error": "This sort of defect wasn't checked systematically, but donors' levels deeper than 0.1 eV were 0.3 eV from measured ones on average, and anion vacancies' 0.5 eV; it binds localised holes less deeply than our study in r²SCAN, by up to 2 eV in the widest gaps."}, "notes": ["Charges from +1 to −3 were calculated, in a supercell of 48 atoms whose images lie 10.1 Å apart. There, at one mean-value k-point, away from Γ, VASP relaxed 16 defect structures with PBEsol, and then, with r²SCAN+rVV10, the best at each charge that the defect held. A relaxation stops, often at its first step in the second functional, once it is predicted to gain under 4 meV more in the first or 8 meV in the second, and that gain is counted. One that runs out of steps may have up to 50 meV left. The size correction (after Kumagai and Oba) uses a static permittivity of 8.3 to 9.8 by axis. Of two sites it is on the one that is lowest at a charge of −1, by 0.10 eV in PBEsol. Its other charges were started only there, and on another site its levels may differ.", "Where Ag has a partly filled d or f shell, its levels are less sure, since its structures and spins come from semilocal functionals, and a hybrid too can misplace such a shell.", "Only the nearest neighbours are listed, so longer bonds may be left out.", "The remaining notes are on the crystal's structure and ground state.", "r²SCAN+rVV10 puts Cu's and Ag's filled d levels too high, so such a compound's gap is typically 0.6 to 1.1 eV too narrow, and can close."], "values": {"host_band_gap_eV": 1.16, "stable_charges": [0, -1], "further_charges_may_be_stable": true, "transition_levels": [{"charges": "0/-1", "above_valence_band_eV": 0.36, "below_conduction_band_eV": 0.8}]}, "structure": {"cell": {"a": 15.444, "b": 4.238, "c": 7.34, "beta": 117.11}, "sites": [["Ag", "2a", 0, 0, 0], ["Mg", "2a", 0.2277, 0, 0.5757], ["Mg", "2a", 0.7388, 0, 0.0929], ["In", "2a", 0.4761, 0, 0.52], ["Se", "2a", 0.1876, 0, 0.2022], ["Se", "2a", 0.413, 0, 0.7843], ["Se", "2a", 0.6687, 0, 0.6945], ["Se", "2a", 0.9296, 0, 0.2799]], "relaxed_in": "r²SCAN+rVV10", "starting_structure": "a calculated one, made by putting other elements into a structure from the Materials Project or the Crystallography Open Database and relaxing it with the learned potential PET-OMat"}, "ground_state": {"method": "r²SCAN+rVV10", "program": "our DFT code", "energy_above_hull_meV_per_atom": 36, "magnetic_order": "none"}, "notes_on_the_results": {"notes": ["VASP then ran HSE06 on three of the defect's structures and on the perfect cell, with the atoms held. Those are the states that were stable in r²SCAN or might become so, with any other spin that lay lowest in PBEsol but that neither of the two could hold, and the hybrid hasn't tested any other charge. The valence-band top is the perfect cell's highest level, moved by r²SCAN's step from its k-point to the true top, and the gap of 1.2 eV is HSE06's by our DFT code.", "As the Fermi level rises through the gap, the defect's charge goes from 0 to −1. (0/−1) lies 0.36 eV above the valence-band top and 0.80 eV below the conduction-band bottom. No positive state was found to be stable in the gap (but no starting structure put a second hole into the first one's distortion).", "Counting from the valence-band top, the study from r²SCAN+rVV10's energies, in the same gap, has (0/−1) at 0.39 eV. That study's energy at a charge of 0 isn't plain r²SCAN's, whose self-interaction tends to spread a carrier. The trapped hole's energy is taken from its orbital, as calculated in the same structure without that carrier.", "At a charge of −1, it has 4 Se at 2.60 to 2.68 Å, where Mg had 4 Se at 2.52 to 2.61 Å. At a charge of 0, with one unpaired electron and 67% of the atoms' spin on three Se and one Ag, it has 4 Se at 2.60 to 2.67 Å, where Mg had 4 Se at 2.52 to 2.61 Å.", "With self-interaction taken out, the study in r²SCAN traps a hole 0.39 eV from the valence-band top, at a charge of 0. Methods can differ by half an eV or more on such a carrier, even on one structure."]}, "run_times": {"this_property": ["Our DFT code, r²SCAN single point, 2 runs (8 atoms): 10 s (48 k-points) and 22 s (200 k-points) on 4 vCPUs (AMD EPYC).", "Our DFT code, r²SCAN single point with band energies (8 atoms, 120 k-points, bands at 146 k-points): 12 s on 16 vCPUs (AMD EPYC).", "Our DFT code, r²SCAN single point with band energies (8 atoms, 120 k-points, bands at 21 k-points): 20 s on 4 vCPUs (AMD EPYC).", "Our DFT code, HSE06 single point with band energies (8 atoms, 80 k-points, bands at 1 k-point): 86 s on 16 vCPUs (AMD EPYC).", "Our DFT code, r²SCAN single point with band energies (8 atoms, 108 k-points, bands at 4 k-points): 17 s on 4 vCPUs (AMD EPYC).", "Our DFT code, r²SCAN DFPT Γ-point phonons, permittivity and Born charges with their ground state (8 atoms, 200 k-points, further k-points of its own for the field's response): 2.0 min on 16 vCPUs (AMD EPYC).", "pydefect, finite-size charge corrections, 21 runs: 1 to 3 s each on 4 vCPUs (AMD EPYC), summing to 47 s.", "Its runs, timed or not, include those on the perfect crystal, and the semilocal search for the defect's structures."]}}